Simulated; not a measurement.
{"formula": "Ba2PdAu3Al4", "space_group": "P-4m2", "property": "Bader charges", "method": {"name": "r²SCAN, with Bader's analysis of the density", "program": "our DFT code", "known_error": "In our tests on over 100 crystals, our DFT code's and VASP's mean charges of an element differed by 0.01 e in the median, and by about 0.3 e at most, in perchlorates, where our DFT code's match a calculation with all the electrons."}, "notes": ["Sites are numbered by element in the order of the structure's list, and are given only where an element's atoms differ by 0.05 e or more.", "A Bader charge is not an oxidation state: in a salt it's usually smaller, and in an alloy it also counts how the atoms share the space.", "Our own script averages the atoms' charges, and gives any maximum of the density on a bond between two like atoms of a non-metal or metalloid to those atoms.", "Electrons between the atoms, as in an electride, count as an atom's unless the density has a maximum there.", "The values leave out spin–orbit coupling."], "structure": {"cell": {"a": 4.607, "c": 10.538}, "sites": [["Ba", "2g", 0, 0.5, 0.2467], ["Pd", "1a", 0, 0, 0], ["Au", "1b", 0.5, 0.5, 0], ["Au", "2g", 0, 0.5, 0.6267], ["Al", "1c", 0.5, 0.5, 0.5], ["Al", "1d", 0, 0, 0.5], ["Al", "2g", 0, 0.5, 0.8872]], "relaxed_in": "r²SCAN", "starting_structure": "a calculated one from the Alexandria database"}, "values": {"mean_charges_e": {"Ba": 1.26, "Pd": -1.42, "Au": -2.23, "Al": 1.39}, "charges_of_unlike_sites_e": {"Au1": -1.82, "Au2": -2.43}, "mean_basin_volumes_Å3": {"Ba": 25.1, "Pd": 26.5, "Au": 33.9, "Al": 11.3}}, "ground_state": {"method": "r²SCAN", "program": "our DFT code", "energy_above_hull_meV_per_atom": 77, "magnetic_order": "none"}, "run_times": {"this_property": ["Our DFT code, r²SCAN single point with Bader charges (10 atoms, 384 k-points): 45 s on 4 vCPUs (AMD EPYC)."]}}